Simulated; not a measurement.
{"formula": "Zn2(OH)3Cl", "space_group": "Pnma", "property": "relaxed structure and formation energy", "method": {"name": "r²SCAN", "program": "dft", "known_error": "On oxides and halides in our tests, it missed measured formation enthalpies by 0.07 eV per atom and volumes by 1% on average. Its competing phases and elements may have used any of our builds. Put on one zero, their energies agreed within 0.13 meV per atom in nine of ten, but about one magnetic run in fifty ended in another state."}, "notes": ["A learned potential took the relaxation's first steps, and DFT finished it. No distortion of lower symmetry was looked for, except any that an order of spins or orbitals brings, so the crystal may be unstable against one.", "The hull is built from a list of measured and predicted phases of these elements, in the same method. Most of those were relaxed by a learned potential and then loosely by DFT, which in a few left the potential's cell as it was.", "The formation energy leaves out zero-point energy, which matters with so much hydrogen.", "A label such as Zn1 counts that element's sites, in the structure's order.", "The formation energy is relative to hcp Zn, O₂ molecules, H₂ molecules and Cl₂ molecules.", "Our list of phases has no other structure of this formula, so none was compared.", "The gap in r²SCAN is typically 20 to 30% too narrow, by our tests."], "structure": {"cell": {"a": 6.221, "b": 6.891, "c": 9.203}, "sites": [["Zn", "4a", 0, 0, 0], ["Zn", "4c", 0.2034, 0.25, 0.2442], ["O", "4c", 0.1786, 0.25, 0.0175], ["O", "8d", 0.0516, 0.5565, 0.7844], ["H", "4c", 0.3183, 0.25, 0.9715], ["H", "8d", 0.0658, 0.0546, 0.7211], ["Cl", "4c", 0.1846, 0.25, 0.5398]], "relaxed_in": "r²SCAN", "before_relaxation": {"source": "a guess, made by putting other elements into another crystal's structure, and relaxing or resizing it with learned potentials", "space_group": "Pnma", "cell": {"a": 6.211, "b": 6.907, "c": 9.187}, "sites": [["Zn", "4a", 0, 0, 0], ["Zn", "4c", 0.2048, 0.25, 0.243], ["O", "4c", 0.1785, 0.25, 0.016], ["O", "8d", 0.0507, 0.557, 0.784], ["H", "4c", 0.319, 0.25, 0.9704], ["H", "8d", 0.0658, 0.0541, 0.7206], ["Cl", "4c", 0.1842, 0.25, 0.5408]]}}, "values": {"formation_energy_eV_per_atom": -1.322, "energy_above_hull_meV_per_atom": 0, "cohesive_energy_eV_per_atom": 3.52, "band_gap_eV": 3.44, "gap_is_direct": true, "least_direct_gap_eV": 3.44, "density_g_per_cm3": 3.66, "volume_Å3_per_atom": 10.96, "magnetic_order": "none", "dimensions_of_bonding": 3, "is_polar": false, "nearest_neighbours_Å": {"O–H": 0.97, "Zn–O": 2.05, "H–Cl": 2.27}, "neighbours": {"Zn1": "4 O (2 at 2.05 and 2 at 2.06 Å) and 2 Cl at 2.64 Å [ZnO₄Cl₂ octahedron, angles 81 to 99°]", "Zn2": "5 O (2 at 2.06 and 3 at 2.09 Å) and 1 Cl at 2.72 Å [ZnO₅Cl octahedron, angles 79 to 104°]", "O1 and O2": "1 H at 0.97 Å and 3 Zn at 2.05 to 2.09 Å", "H1 and H2": "1 O at 0.97 Å, facing 1 Cl at 2.27 to 2.28 Å (O–H···Cl 157 to 161°)", "Cl": "3 H (2 at 2.27 and 1 at 2.28 Å) (bonded to other atoms) and 3 Zn (2 at 2.64 and 1 at 2.72 Å)"}, "shortest_distances_of_other_pairs_Å": {"Zn–Zn": 3.1}, "lowest_mixture_of_other_formulas": [{"formula": "Zn(OH)2", "space_group": "P2_12_12_1", "share_of_atoms": 0.556, "formation_energy_eV_per_atom": -1.282, "structure_is_from": "the Materials Project"}, {"formula": "Zn(OH)Cl", "space_group": "P2_1/c", "share_of_atoms": 0.444, "formation_energy_eV_per_atom": -1.354, "structure_is_by_analogy": true}], "energy_above_that_mixture_meV_per_atom": -8}, "notes_on_the_results": {"notes": ["Through its 4 O and 2 Cl, Zn1 shares edges with 6 Zn. Through its 5 O and 1 Cl, Zn2 shares edges with 6 Zn.", "The relaxed crystal is itself among the listed phases, one built by analogy with a form of Cd₂O₃H₃Cl.", "No moments survive from a start with parallel spins.", "The band gap is direct, at Γ."]}, "run_times": {"relaxation_and_ground_state": ["The learned potential PET-MAD, first guess at the structure, which DFT may not use (36 atoms): 22 s on 4 vCPUs (AMD EPYC).", "r²SCAN single point (36 atoms, 24 k-points, spin-polarised): 44 s on 4 vCPUs (Intel Xeon).", "r²SCAN single point (36 atoms, 96 k-points): 19 s on 16 vCPUs (Intel Xeon).", "r²SCAN relaxation (36 atoms, 24 k-points, 5 steps): 14 s on 16 vCPUs (Intel Xeon).", "r²SCAN single point with band energies (36 atoms, 24 k-points, bands at 52 k-points): 6 s on 16 vCPUs (AMD EPYC).", "r²SCAN single point with band energies (36 atoms, 24 k-points, bands at 4 k-points): 25 s on 4 vCPUs (Intel Xeon).", "Together these used 16 vCPU-minutes."]}}